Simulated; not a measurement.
{"formula": "HfTiGa2", "space_group": "I4_1md", "property": "magnetic ground state among collinear orders", "method": {"name": "r²SCAN", "program": "dft", "known_error": "On metals with no moment on V to Ni or in an f shell in our tests, it told rightly whether a magnet has a net moment or is an antiferromagnet in 4 of 7, gave moments to 7 of 18 that have no magnetic order, and made weak magnets' moments several times too large. Its competing phases and elements may have used any of our builds. Put on one zero, their energies agreed within 0.13 meV per atom in nine of ten, but about one magnetic run in fifty ended in another state."}, "notes": ["The moments are spins alone, and a site's is that within a sphere whose radius is about 0.4 of its atom's shortest bond.", "The values with spin–orbit coupling rest on a further run, with no atom moved and the spins started along c. All the others leave it out."], "caution": "Some of these results are doubtful; see the notes after them.", "values": {"magnetic_order": "antiferromagnetic", "kind_of_order_is_decided_in_this_method": true, "net_moment_μB_per_formula_unit": 0.0, "site_moments_μB": {"Ti": [0.52, -0.52]}, "with_spin_orbit": {"sizes_of_spin_moments_μB": {"Ti": 0.5}}, "without_it_on_the_same_k_points": {"sizes_of_spin_moments_μB": {"Ti": 0.5}}, "list_of_orders": [{"order": "the ground state's order (spins opposed in all of the Ti–Ti pairs at 3.76 Å)", "energy_meV_per_magnetic_atom": -8.2}, {"order": "no moments", "energy_meV_per_magnetic_atom": 0}]}, "structure": {"cell": {"a": 3.764, "c": 19.77}, "sites": [["Hf", "4a", 0, 0, 0], ["Ti", "4a", 0, 0, 0.3934], ["Ga", "4a", 0, 0, 0.5315], ["Ga", "4a", 0, 0, 0.8638]], "relaxed_in": "r²SCAN", "starting_structure": "a calculated one from the Open Quantum Materials Database"}, "ground_state": {"method": "r²SCAN", "program": "dft", "energy_above_hull_meV_per_atom": 42}, "notes_on_the_results": {"notes": ["By their coarse meshes of k-points, the list's energies can be several meV off.", "Spins are opposed in all of the Ti–Ti pairs at 3.76 Å and in half at 5.29 Å. The spins form (110) layers 1.3 Å apart, two up and two down. Only some starts reach its moments, and DFT often gives such a metal moments that the real one lacks, so this one's may not be real.", "This is the lowest state found from eight collinear starts. The list's distances and energies, per Ti, are from rougher runs with fewer k-points, on the structure relaxed from parallel spins. With the two compared states relaxed and with the full k-points, this state lies 10.2 meV per Ti below the state without moments."]}}